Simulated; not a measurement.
{"what": "Modifying a surface, as before an etch: O replaced by 2 Br, on bare amorphous HfO₂", "coverage": "6 exchanges in the cell, which is 5.0 per nm²", "series": "The coverage changes, through 1, 3 and 6 in the cell.", "method": "Plane-wave PAW DFT in our DFT code, with a smooth cutoff centred on 570 eV, a Γ-centred 2×2 mesh, a dipole correction, and Gaussian smearing of 0.02 eV, extrapolated to zero. Slabs and gases were relaxed in r²SCAN+rVV10. RPBE, rev-vdW-DF2 and HSE06 are single points on the r²SCAN+rVV10 structures and lattice, and of those only rev-vdW-DF2 has dispersion. The cell keeps the untreated lattice, so a modified layer can be strained. Energies have no zero-point, thermal or spin–orbit terms, and none is a barrier. Each slab's energy had a search for lower electronic states, spin-polarised ones included (a lighter one in HSE06). Each gas is the lowest of a few shapes, in each functional's own lowest spin, which needn't be the measured ground state.", "starting_surface": "Hf₂₈H₆O₅₉, over 119.5 Å². The slab was cut from a glass that the learned potential PET-MAD-S 1.6 quenched from the melt, and that r²SCAN+rVV10 relaxed to zero stress. Its lower part is held, and carries three split water molecules. That potential placed the water, and annealed the slab, and r²SCAN+rVV10 then chose among several forms. This is one patch of 1.2 nm² of one glass, whose sites differ from each other and from other patches'.", "search": "Basin hopping with short anneals, on the learned potentials PET-MAD-XS and PET-MAD-S (1.6), which have no spin, tried 10,237 structures, with the added atoms on the surface, in its bonds and beneath it. From the lowest, 400 more were tried on another learned potential. The lowest structures with other added elements were also tried here, first on a learned potential. The surface's own atoms could move, but none was added or lost beyond the exchange, which fixes only the net composition. A structure didn't count if a molecule had come off, if two like added atoms had bonded, if one lay among the held atoms, or if it stood over 6 Å above the starting top. DFT calculated 20 of them and relaxed 18, with PET-MAD-S choosing the optimiser's steps. The lowest in this cell needn't be the real surface's form, nor one that it can reach.", "known_errors": "This surface's values haven't been checked against measurements. On elemental metals, r²SCAN+rVV10 overbound 14 measured adatoms by a mean 12% of their bonds (0.41 eV), and RPBE erred by 5%. Against nine measured enthalpies of reactions among main-group gases, the bare electronic energies were off by a mean 2% (0.16 eV) in r²SCAN+rVV10, 8% in RPBE, 5% in rev-vdW-DF2 and 2% in HSE06. Against four of tungsten's fluorides, which also lack spin–orbit coupling, r²SCAN+rVV10 overbound by a mean 7% (0.9 eV). Removal energies haven't been checked against measurements, and aren't etch rates. They can jump by several eV between coverages, with how well the hole heals. Of about 1,600 whose remaining atoms another calculation also reached, a fifth were over 10% lower with the rest in its lowest known form. RPBE's removal energies can be far below the others'. In one test each on Si, TiN and HfO₂, relaxing the slabs in RPBE at its own volume raised them by 1, 5 and 19% (up to 0.65 eV), which closed under a fifth of that difference. A second search, twice as hard and from another seed, ended over 0.05 eV a cell above or below the first in 3 of 78 plain overlayers, and in 33 of 76 rebuilt layers. Those 33 differed by a median 3% of the mean reaction energy (0.04 eV), and four by over 10%. On the same structures and one k-point, VASP differed from our DFT code by a mean 0.7% in both 173 reaction energies (0.01 eV) and 100 removal energies (0.03 eV). Lower structures can still have been missed. A rebuilt layer's shift of levels depends on the structure that its search ended in, which all the methods share. In 76 such layers a second search moved it by a mean 22% (0.24 eV) in r²SCAN+rVV10, and by up to 2 eV, with a change of sign. It moved 78 plain overlayers' shifts by a mean 4%, and seven of those by 0.05 to 0.5 eV.", "lowest_structure_in_r²SCAN+rVV10": "Back bonds broken in the cell, besides those of the atoms that were exchanged: 4. Added atoms that lie beneath a neighbour: 2. Atoms other than H, N, O, S and halogens that lie over 1.2 Å from the starting places that they best match: 1 Hf (up to 5.5 Å; 1 lifted by over 1.5 Å, and at most 3.5). New bonds among the surface's own atoms: 2 Hf–O.", "reaction_energies_eV (negative is downhill)": [{"reaction": "O(surface) + 2 HBr(g) → 2 Br(surface) + H₂O(g)", "mean_from_the_starting_surface": {"r²SCAN+rVV10": -1.35, "RPBE": -0.6, "rev-vdW-DF2": -1.14, "HSE06": -1.06}, "methods_on_its_sign": "they agree", "mean_from_3_to_6_in_the_cell": {"r²SCAN+rVV10": -0.65, "RPBE": -0.27, "rev-vdW-DF2": -0.56, "HSE06": -0.48}}, {"reaction": "O(surface) + Br₂(g) → 2 Br(surface) + 1/2 O₂(g)", "mean_from_the_starting_surface": {"r²SCAN+rVV10": 0.09, "RPBE": 0.81, "rev-vdW-DF2": 0.4, "HSE06": 0.47}, "methods_on_its_sign": "they agree"}], "taking_off_an_atom": {"about": "The energy to take one atom of the surface into the gas, alone or with ligands from within 5 Å. PET-MAD-S ranked up to 12 unlike atoms that have enough within that reach, mostly with only their own and the nearest others, and DFT relaxed what the easiest of those left behind. That had no further search, so each value is an upper bound on its reaction's energy in this cell. A lone atom was taken from a modified site. Bonds and moves are net changes, since a like atom can drop into the hole. Only these products were tried.", "from_this_surface": [{"leaves_as": "HfBr₄(g)", "its_unpaired_electrons_in_r²SCAN+rVV10": 0, "energy_eV": {"r²SCAN+rVV10": 0.92, "RPBE": -0.69, "rev-vdW-DF2": 0.69, "HSE06": -0.02}, "methods_on_the_sign": "they disagree, though the two with dispersion agree", "bonds_cut": {"Hf–Br": 4}, "net_bonds_gained_by_the_rest": {"Hf–Br": 1}, "its_ligands": "It had 4 of its 4 ligands, but by the net change it left 1 of those behind, and took 1 from other atoms.", "atoms_tried": 5, "largest_move_of_the_rest_Å": 1.31}]}, "the_modified_layer": {"about": "All in r²SCAN+rVV10, as means over each group. For the surface's own atoms, two numbers are the values before and after the modification. Bonds are judged by distance. A back bond joins two of the starting surface's atoms, other than H and terminal groups, and counts as broken once it's 25% longer or another atom has gone into it. ICOHP (more negative for a stronger covalent bond, and not a bond energy) and the bond order ICOBI come from our DFT code's own, still provisional projection, and compare only between bonds of the same elements. Bader's charges are left out where their basins are in doubt. Löwdin's depend on the projection, and show only trends.", "added_atoms": [{"atoms": "5 Br, bonded to 2 Hf", "height_over_those_Å": 1.52, "Bader_charge_e": -0.64, "Löwdin_charge_e": -0.24, "Br–Hf": {"length_Å": 2.763, "range_Å": [2.66, 2.9], "ICOHP_eV": -3.03, "ICOBI": 0.51}}, {"atoms": "4 Br, bonded to 1 Hf", "height_over_those_Å": 1.34, "Bader_charge_e": -0.56, "Löwdin_charge_e": -0.22, "Br–Hf": {"length_Å": 2.476, "range_Å": [2.46, 2.53], "ICOHP_eV": -5.32, "ICOBI": 1.1}}, {"atoms": "2 Br, bonded to 2 Hf, with at least one of those over 0.6 Å above it", "height_over_those_Å": 0.33, "Bader_charge_e": -0.65, "Löwdin_charge_e": -0.27, "Br–Hf": {"length_Å": 2.791, "range_Å": [2.61, 3.02], "ICOHP_eV": -2.85, "ICOBI": 0.48}}, {"atoms": "1 Br, bonded to 3 Hf", "height_over_those_Å": 2.01, "Bader_charge_e": -0.64, "Löwdin_charge_e": -0.23, "Br–Hf": {"length_Å": 2.935, "range_Å": [2.78, 3.03], "ICOHP_eV": -2.04, "ICOBI": 0.35}}], "lowest_and_highest_added_atom_over_the_starting_top_Å": [-1.38, 3.76], "mean_distance_to_the_nearest_like_added_atom_Å": {"Br": 3.51}, "the_surface's_atoms": [{"atoms": "5 Hf, bonded to 1 Br of the added atoms", "rise_Å": -0.05, "Bader_charge_e": [2.68, 2.66], "change_of_Löwdin_charge_e": -0.08, "back_bonds_an_atom": {"before": 6.6, "kept": 5.8, "lost_in_the_exchange": 0.8}, "kept_back_bonds": {"to": "O", "length_Å": [2.156, 2.11], "ICOHP_eV": [-4.39, -4.7], "ICOBI": [0.539, 0.565]}}, {"atoms": "1 Hf, bonded to 2 Br of the added atoms", "rise_Å": 0.3, "Bader_charge_e": [2.67, 2.55], "change_of_Löwdin_charge_e": -0.28, "back_bonds_an_atom": {"before": 5.0, "kept": 4.0, "lost_in_the_exchange": 1.0}, "kept_back_bonds": {"to": "O", "length_Å": [2.065, 2.097], "ICOHP_eV": [-5.46, -4.85], "ICOBI": [0.708, 0.604]}}, {"atoms": "3 Hf, bonded to 3 Br of the added atoms", "rise_Å": -0.1, "Bader_charge_e": [2.65, 2.57], "change_of_Löwdin_charge_e": -0.2, "back_bonds_an_atom": {"before": 5.0, "kept": 2.7, "broken": 0.3, "lost_in_the_exchange": 2.0, "new": {"O": 0.7}}, "kept_back_bonds": {"to": "O", "length_Å": [2.078, 2.017], "ICOHP_eV": [-5.03, -5.72], "ICOBI": [0.628, 0.737]}}, {"atoms": "1 lifted Hf, bonded to 5 Br of the added atoms", "rise_Å": 3.5, "Bader_charge_e": [2.67, 2.25], "change_of_Löwdin_charge_e": -0.52, "back_bonds_an_atom": {"before": 6.0, "kept": 0.0, "broken": 3.0, "lost_in_the_exchange": 3.0}}], "broken_back_bonds_in_the_cell": 4}, "levels_eV": {"about": "The edges are the highest filled and lowest empty levels on the mesh, from the vacuum over the top face. The whole slab's are often states of its untreated back, so the upper half's take only levels with a third or more of their weight above about the starting slab's middle, and can jump by 1 eV or more as a level crosses that share. They are a thin slab's, which may be surface states, and aren't the bulk's ionisation energy or electron affinity.", "edges": {"r²SCAN+rVV10": {"before": {"whole_slab": [-7.07, -2.8], "upper_half": [-7.07, -2.8]}, "after": {"whole_slab": [-7.34, -4.16], "upper_half": [-7.34, -4.16]}}, "HSE06": {"before": {"whole_slab": [-7.76, -2.43], "upper_half": [-7.76, -2.43]}, "after": {"whole_slab": [-7.84, -3.81], "upper_half": [-7.84, -3.81]}}}, "rise_of_the_vacuum_level_over_the_held_atoms'_potential": {"r²SCAN+rVV10": 1.12, "RPBE": 1.13, "rev-vdW-DF2": 0.98, "HSE06": 1.14}}, "other_structures": {"others_that_r²SCAN+rVV10_relaxed_to_within_0.01_to_0.2_eV_a_cell": 5, "some_with_other_sites_or_bonds (which needn't be the next lowest)": [{"r²SCAN+rVV10_energy_above_this_one_eV_a_cell": 0.08, "added_atoms": "4 Br bonded to 1 Hf; 4 Br bonded to 2 Hf; 2 Br bonded to 2 Hf, with at least one of those over 0.6 Å above it; 1 Br bonded to 3 Hf; 1 Br bonded to 3 Hf, with at least one of those over 0.6 Å above it. Broken bonds of the surface's own: 4. New ones: 2."}]}, "structure": {"about": "Relaxed in r²SCAN+rVV10, in Cartesian Å, and without its 56 deepest atoms.", "cell": [[11.045, 0.0, 0.0], [-0.301, 10.819, 0.0], [0.0, 0.0, 31.0]], "added": ["Br 7.69 3.85 16.90", "Br 0.28 4.37 16.53", "Br 9.25 7.32 15.32", "Br 1.93 6.87 14.12", "Br 6.65 0.99 13.74", "Br 6.94 5.01 13.68", "Br 2.94 3.00 13.58", "Br 3.10 10.35 13.27", "Br 10.11 3.55 13.22", "Br 9.82 10.76 12.67", "Br 6.62 8.55 12.47", "Br 4.38 5.91 11.76"], "others": ["Hf 9.25 4.87 15.30", "Hf 4.66 1.64 11.98", "O 0.91 8.67 11.79", "Hf 1.95 6.96 11.59", "O 1.14 5.06 11.56", "O 9.15 6.80 11.39", "Hf 7.72 0.26 11.31", "Hf 7.19 6.13 11.22", "Hf 1.86 3.19 11.08", "O 1.55 1.18 11.03", "O 6.37 1.95 10.98", "O 8.34 4.55 10.74", "Hf 2.18 10.07 10.73", "Hf 10.17 8.47 10.72", "O 3.83 2.96 10.70", "Hf 10.31 5.14 10.65", "O 4.29 0.28 10.60", "O 8.60 9.67 10.33", "O 8.79 1.64 10.32", "O 2.94 8.17 10.23", "O -0.07 3.11 10.17", "O 0.36 6.90 10.00", "Hf 10.72 1.03 9.95", "O 0.34 9.94 9.74", "O 6.44 10.43 9.70", "O 5.88 4.45 9.64", "Hf 7.43 3.11 9.57", "O 6.84 7.00 9.48", "O 2.11 4.04 9.16", "Hf 4.08 3.96 8.83", "Hf 7.42 8.83 8.76"]}, "run_times": ["r²SCAN+rVV10 relaxation of the starting surface in our DFT code, with other functionals' single points (93 atoms): 1,091 s on 16 vCPUs (AMD EPYC).", "r²SCAN+rVV10 relaxations of a gas in our DFT code, with other functionals' single points, 5 runs (2 to 5 atoms): 143 to 800 s each on 8 vCPUs (AMD EPYC).", "relaxations with the treatment undone, on the learned potential PET-MAD-S (1.6): 156 s on 16 vCPUs (AMD EPYC).", "HSE06 single points in our DFT code, from r²SCAN+rVV10's states (93 atoms): 49 s on one H200.", "basin hopping on the learned potentials PET-MAD-XS and PET-MAD-S (1.6), 2 runs (99 atoms): 1,928 to 2,601 s each on 16 vCPUs (AMD EPYC).", "random changes to structures, with no calculation, 2 runs: 7 s each on 4 vCPUs (AMD EPYC, Intel Xeon).", "relaxations with a learned potential, and not DFT, 3 runs (99 atoms): 2 to 28 s each on one shared H100.", "r²SCAN+rVV10 relaxations of a coverage's candidates in our DFT code, with other functionals' single points (99 atoms): 3,450 s on 16 vCPUs (AMD EPYC).", "r²SCAN+rVV10 relaxations of the surfaces that products leave behind, in our DFT code, with other functionals' single points (94 atoms): 2,133 s on 16 vCPUs (AMD EPYC 9755).", "HSE06 single points in our DFT code, from r²SCAN+rVV10's states (99 atoms): 3,680 s on 32 vCPUs (Intel Xeon)."]}